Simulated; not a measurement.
{"material": "amorphous Sn₃₄Ga₂₈Zn₂₆Si₁₂ oxide", "nominal_atomic_percent": {"Ga": 10.77, "O": 61.54, "Si": 4.62, "Sn": 13.08, "Zn": 10.0}, "how_its_cells_were_made": "The learned potential PET-MAD-S 1.6 cooled 6 melts of about 100 atoms (starting temperature 3200 to 3600 K) at 71 to 79 K/ps, with its pressure corrected to DFT's, to 45% of their starting temperature, and then to 300 K in a few ps. VASP, in r²SCAN+rVV10 without spin, then relaxed each glass's atoms and volume at 0 K. Springs kept the hot anions from pairing. So fast a quench leaves more disorder than a real glass has, and the composition may really crystallise or unmix.", "cell": "Number 2 of 6. One cell's values scatter about the glass's.", "atoms_in_the_cell": {"Ga": 12, "O": 62, "Si": 4, "Sn": 13, "Zn": 10}, "structure": {"method": "A learned potential's quench, last relaxed in r²SCAN+rVV10 by our DFT code.", "cubic_cell_side_angstrom": 10.668, "positions_angstrom": {"Ga": [[8.51, 6.7, 5.92], [9.75, 3.63, 7.37], [3.28, 8.53, 4.11], [5.14, 5.21, 9.43], [10.61, 0.8, 0.09], [1.72, 4.65, 6.46], [8.04, 6.48, 0.35], [2.12, 6.23, 1.87], [6.74, 7.07, 8.14], [2.85, 0.67, 0.34], [3.8, 1.03, 5.22], [4.02, 4.33, 3.93]], "O": [[5.52, 8.81, 3.46], [4.43, 7.92, 10.53], [6.25, 2.2, 10.38], [7.86, 0.5, 5.25], [0.54, 0.61, 7.12], [2.65, 9.56, 0.87], [10.24, 9.75, 4.6], [1.35, 8.34, 3.68], [1.64, 1.29, 1.87], [4.27, 0.36, 9.78], [1.17, 8.46, 6.42], [3.89, 4.92, 0.01], [1.95, 7.05, 0.23], [3.53, 1.37, 7.01], [8.75, 7.68, 1.72], [5.9, 3.12, 5.54], [1.7, 6.1, 7.67], [10.62, 8.59, 8.98], [8.36, 2.94, 8.21], [1.42, 3.86, 0.26], [1.43, 0.78, 9.75], [0.91, 4.17, 4.88], [3.13, 2.95, 9.07], [9.76, 5.42, 6.88], [6.48, 0.97, 7.84], [4.78, 6.27, 7.91], [7.32, 8.3, 5.54], [8.72, 7.55, 7.8], [2.58, 4.63, 2.76], [3.53, 7.32, 2.64], [2.68, 8.7, 8.86], [3.33, 2.51, 4.17], [8.19, 8.32, 9.99], [10.43, 10.17, 1.48], [7.26, 2.81, 2.72], [5.51, 3.77, 8.26], [8.37, 5.48, 4.18], [5.1, 0.81, 2.64], [0.87, 3.49, 7.64], [5.5, 5.57, 4.4], [5.12, 4.08, 2.39], [7.02, 5.89, 6.71], [6.39, 9.44, 0.89], [3.93, 7.83, 5.64], [10.28, 3.33, 2.66], [6.76, 6.07, 9.7], [9.24, 2.7, 5.76], [9.57, 2.35, 0.33], [10.02, 7.19, 4.91], [5.37, 10.64, 5.37], [6.1, 8.8, 8.12], [8.35, 4.89, 1.32], [3.44, 4.72, 5.79], [8.74, 10.05, 7.5], [9.75, 5.7, 9.98], [0.32, 5.85, 2.04], [0.47, 1.34, 4.18], [6.45, 6.43, 1.7], [8.11, 0.18, 2.49], [3.62, 2.4, 0.82], [9.04, 10.6, 9.97], [2.83, 10.35, 4.18]], "Si": [[2.81, 8.33, 10.44], [0.39, 8.41, 5.05], [2.95, 3.61, 10.55], [9.04, 9.05, 8.77]], "Sn": [[8.45, 9.49, 1.02], [5.57, 2.34, 1.55], [10.57, 6.59, 8.38], [4.84, 1.87, 8.58], [5.35, 4.77, 6.47], [1.07, 10.41, 3.04], [6.87, 9.99, 6.69], [5.24, 7.94, 1.69], [6.91, 4.85, 2.92], [1.52, 2.92, 3.32], [10.25, 4.37, 0.83], [9.88, 0.75, 5.7], [6.51, 10.61, 3.68]], "Zn": [[5.48, 9.55, 9.79], [1.28, 9.73, 7.98], [9.65, 6.7, 3.06], [8.02, 1.84, 9.68], [1.8, 1.84, 7.99], [3.17, 7.43, 7.37], [7.3, 2.41, 6.58], [9.72, 4.12, 4.46], [5.7, 7.45, 4.98], [8.91, 1.98, 2.25]]}}, "density": {"method": "The volume that VASP's r²SCAN+rVV10 gave after the learned potential's quench.", "known_error": "It was 4% from the measured density (root mean square) in 45 oxide glasses and dense films.", "g_per_cm3": 5.66}, "thermal_conductivity": {"method": "Calculated by the harmonic theory of Allen and Feldman, in r²SCAN+rVV10 without spin, by our plane-wave PAW DFT code. That relaxed the cell's atoms again at its volume, to 0.003 eV/Å, and found its force constants by perturbation theory, at 500 eV and Γ. They were interpolated to 4×4×4 wavevectors, with the long-ranged forces of the Born charges. A mode's diffusivity sums its couplings to the others by the heat flux, and we gave that sum's delta function a Gaussian's standard deviation of 1.1 meV, which is four spacings of the lower half of the modes. The modes have Bose–Einstein statistics, and the structure is frozen at every temperature. Anharmonicity, the long free paths of sound waves, any electrons' heat and a film's interfaces are left out.", "known_error": "It usually reads low, and it failed its check on films. For about 55 bulk oxide glasses at room temperature, it gave a median 0.8 of the measured value, and 0.65 to 1.1 for eight in ten. About a quarter of those were measured as diffusivities, which we multiplied by our own heat capacities. For 19 oxide and nitride films the median was 0.8 too, but that range was 0.5 to 1.6, and it predicted the changes between one laboratory's films no better than assuming none. In–Zn and In–Ga–Zn oxides read 0.45 to 0.75, and no oxide of Hf or Zr could be checked. Other temperatures are nearly unchecked, and the cold values can be much lower still, as Si₃N₄'s was at 100 K.", "at_300_k_w_per_m_k": 0.832, "along_x_y_and_z_at_300_k_w_per_m_k": [0.867, 0.833, 0.795], "by_temperature_w_per_m_k": {"100 K": 0.462, "150 K": 0.611, "200 K": 0.712, "250 K": 0.782, "300 K": 0.832, "400 K": 0.893, "500 K": 0.927, "600 K": 0.947}}, "dielectric_response": {"method": "Perturbation theory in r²SCAN+rVV10 by our DFT code, on a shifted 2×2×2 mesh, with the ions' part from the harmonic modes at Γ. One soft mode can dominate that part in a cell.", "known_error": "These weren't themselves checked against measurements. In 356 oxide cells both constants were a median 2% above those of a method in VASP, whose static constant erred by about 25% against measured oxides. That one was 1.6 to 1.8 times too high for five of nine films with much La or Zr, and only 0.4 to 0.6 of the four highest measured constants, those of Nb₂O₅, SrTa₂O₆, LaLuO₃ and a bismuth borate.", "electronic_dielectric_constant": 3.85, "static_dielectric_constant": 14.1, "mean_born_charges_e": {"Ga": 3.06, "O": -2.0, "Si": 3.35, "Sn": 4.01, "Zn": 2.19}}, "run_times": ["r²SCAN+rVV10 relaxation, perturbation theory with a field and Allen–Feldman sums in our DFT code (101 atoms): 722 s on 16 vCPUs (AMD EPYC)."]}